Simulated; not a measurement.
{"formula": "RhGaAl", "space_group": "I4mm", "property": "relaxed structure and formation energy", "method": {"name": "r²SCAN", "program": "dft", "known_error": "On alloys and other crystals with few anions or none in our tests, it missed measured formation enthalpies by 0.05 eV per atom and volumes by 1.5% on average. Its competing phases and elements may have used any of our builds. Put on one zero, their energies agreed within 0.13 meV per atom in nine of ten, but about one magnetic run in fifty ended in another state."}, "notes": ["A learned potential took the relaxation's first steps, and DFT finished it. No distortion of lower symmetry was looked for, except any that an order of spins or orbitals brings, so the crystal may be unstable against one.", "The hull is built from a list of measured and predicted phases of these elements, in the same method. Most of those were relaxed by a learned potential and then loosely by DFT, which in a few left the potential's cell as it was.", "In our tests the cohesive energies of 22 transition metals missed by 0.4 eV per atom on average, and a compound carries its elements' errors in proportion.", "The states at the Fermi level are averaged over about 0.1 eV.", "The formation energy is relative to fcc Rh, α-Ga and fcc Al.", "Our list of phases has no other structure of this formula, so none was compared."], "values": {"formation_energy_eV_per_atom": -0.69, "energy_above_hull_meV_per_atom": 87, "cohesive_energy_eV_per_atom": 4.65, "band_gap_eV": 0.0, "states_at_fermi_level_per_eV_per_atom": 0.28, "unenhanced_sommerfeld_coefficient_mJ_per_K2_per_mol_of_atoms": 0.66, "density_g_per_cm3": 7.9, "volume_Å3_per_atom": 13.99, "magnetic_order": "none", "dimensions_of_bonding": 3, "is_polar": true, "nearest_neighbours_Å": {"Rh–Al": 2.61, "Rh–Ga": 2.64}, "neighbours": {"Rh": "5 Al (4 at 2.61 and 1 at 2.78 Å) and 5 Ga (4 at 2.64 and 1 at 2.73 Å)", "Ga": "5 Rh (4 at 2.64 and 1 at 2.73 Å) and 5 Al (1 at 2.64 and 4 at 2.69 Å)", "Al": "5 Rh (4 at 2.61 and 1 at 2.78 Å) and 5 Ga (1 at 2.64 and 4 at 2.69 Å)"}, "shortest_distances_of_other_pairs_Å": {"Rh–Rh": 3.21, "Ga–Ga": 3.21, "Al–Al": 3.21}, "lowest_mixture_of_other_formulas": [{"formula": "RhAl", "space_group": "Pm-3m", "share_of_atoms": 0.667, "formation_energy_eV_per_atom": -1.167, "structure_is_from": "the Materials Project"}, {"formula": "Ga", "share_of_atoms": 0.333}], "energy_above_that_mixture_meV_per_atom": 87}, "structure": {"cell": {"a": 3.208, "c": 8.157}, "sites": [["Rh", "2a", 0, 0, 0], ["Ga", "2a", 0, 0, 0.3352], ["Al", "2a", 0, 0, 0.659]], "relaxed_in": "r²SCAN", "before_relaxation": {"source": "a calculated one from the Alexandria database", "space_group": "I4mm", "cell": {"a": 3.245, "c": 8.208}, "sites": [["Rh", "2a", 0, 0, 0], ["Ga", "2a", 0, 0, 0.3342], ["Al", "2a", 0, 0, 0.6578]]}}, "notes_on_the_results": {"notes": ["No lower state came from starting with parallel spins."]}, "run_times": {"relaxation_and_ground_state": ["The learned potential PET-MAD, first guess at the structure, which DFT may not use (3 atoms): 17 s on 4 vCPUs (AMD EPYC).", "r²SCAN single point, 4 runs (3 atoms): from 3 s (200 k-points, spin-polarised) to 14 s (864 k-points, spin-polarised, light settings) on 4 vCPUs, summing to 25 s.", "r²SCAN relaxation (3 atoms, 864 k-points, 6 steps): 5 s on 4 vCPUs (AMD EPYC).", "r²SCAN relaxation (3 atoms, 5,400 k-points, 4 steps): 19 s on 16 vCPUs (Intel Xeon).", "r²SCAN single point with band energies (3 atoms, 1,125 k-points, bands at 399 k-points): 14 s on 4 vCPUs (Intel Xeon).", "Together these used 9.1 vCPU-minutes."]}}